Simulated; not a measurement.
{"formula": "Y6PtI10", "space_group": "P-1", "property": "orbital make-up of the electronic states", "method": {"name": "r²SCAN+rVV10, with Löwdin's projections of the states", "program": "our DFT code", "known_error": "In our tests on 61 crystals, our DFT code and VASP agreed within 0.05 eV on a centre and 1 point on a share nine times in ten, but another choice of orbitals often changes a share by 10 to 60% of itself, and typically moves a centre by 0.1 eV, or by 0.3 for an early metal's d and 0.7 for a metal's p."}, "notes": ["Our DFT code projects the states on free atoms' orbitals, made orthogonal by Löwdin's method, and our own script averages over energy, so counts and shares are approximate.", "A shell's centre is the mean energy of the middle 80% of its filled states, over all its element's atoms, and its marks are the means around their 10% and 90% points. Its count includes its share of the bonds, so a formally empty shell has one too.", "Energies are from the valence-band top, and states are counted down to −12 eV, or −17 for Y 4d and I 5p. A shell may have gaps between its marks, so its centre is a mean and needn't be a level. Weight in a distant band can pull a mark far out, and the centre too.", "The shares of the highest filled and the lowest empty state are means over any states that are degenerate with them. Those within 0.3 eV can differ, since a flatter band nearby can outweigh that state.", "The rest of the states lies in shells that aren't named, such as most elements' outer s, or in no orbital, as between the atoms. Most metals' empty p shells aren't projected on, so their neighbours' counts and shares take in part of that weight.", "The d shell of Y is wide enough to take in part of the neighbours' states, so its weight in the filled states can be too high.", "These states are calculated without spin–orbit coupling, which would split I 5p and Pt 5d."], "caution": "The crystal's structure or ground state is in some doubt; see the notes after the results.", "values": {"filled_shells": {"Y 4d": {"electrons_per_atom": 2.0, "centre_eV": -2.96, "lower_mark_eV": null, "upper_mark_eV": -0.2}, "Pt 5d": {"electrons_per_atom": 8.6, "centre_eV": -3.84, "lower_mark_eV": -4.3, "upper_mark_eV": -3.5}, "I 5p": {"electrons_per_atom": 5.3, "centre_eV": -4.14, "lower_mark_eV": -5.4, "upper_mark_eV": -3.0}}, "shares_within_0.3_eV_of_the_valence_band_top_percent": {"Y 4d": 71, "I 5p": 9, "the rest": 20}, "shares_within_0.3_eV_of_the_conduction_band_bottom_percent": {"Y 4d": 77, "I 5p": 8, "Pt 5d": 6, "the rest": 8}, "shares_of_the_highest_filled_state_percent": {"Y 4d": 69, "I 5p": 11, "the rest": 20}, "shares_of_the_lowest_empty_state_percent": {"Y 4d": 78, "Pt 5d": 10, "I 5p": 3, "the rest": 8}}, "structure": {"cell": {"a": 7.602, "b": 9.576, "c": 9.594, "alpha": 107.6, "beta": 97.14, "gamma": 105.14}, "sites": [["Y", "2i", 0.0272, 0.7082, 0.9114], ["Y", "2i", 0.1152, 0.039, 0.7539], ["Y", "2i", 0.3566, 0.1293, 0.169], ["Pt", "1a", 0, 0, 0], ["I", "2i", 0.0881, 0.3733, 0.8149], ["I", "2i", 0.2117, 0.732, 0.6416], ["I", "2i", 0.2698, 0.0903, 0.4679], ["I", "2i", 0.3657, 0.4629, 0.2773], ["I", "2i", 0.4512, 0.8119, 0.0941]], "relaxed_in": "r²SCAN+rVV10", "starting_structure": "a calculated one from the Materials Project"}, "ground_state": {"method": "r²SCAN+rVV10", "program": "our DFT code", "energy_above_hull_meV_per_atom": 0, "magnetic_order": "none"}, "notes_on_the_results": {"notes": ["Part of Y 4d lies far down, among the s bands, which pull its lower mark down to −8.4 eV, so that isn't given as a value.", "The remaining notes are on the crystal's structure and ground state.", "In our tests on compounds of Rh, Ir, Pd, Pt or Au with oxygen or a halogen, so narrow a gap in r²SCAN+rVV10 was typically 45 to 65% narrower than HSE06's, which may itself be too wide."]}, "run_times": {"this_property": ["Our DFT code, r²SCAN+rVV10 single point with density of states (17 atoms, 4×4×4 k-mesh, 392-point k-mesh for the density of states): 2.3 min on 16 vCPUs (AMD EPYC)."]}}